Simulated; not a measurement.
{"formula": "Na2S2", "space_group": "P6_3/mmc", "property": "relaxed structure and ground state", "method": {"name": "LAK", "program": "VASP 6.6.1", "in_general": "The crystal is relaxed with density functional theory in VASP, a plane-wave PAW code, using LAK, a meta-GGA functional, with spin. DFT starts from a learned potential's guess (PET-MAD or PET-OMat) where that lies near the starting structure, and from the starting structure too where the guess goes far. A few collinear magnetic orders are tried wherever a moment survives, and the relaxation keeps the starting symmetry unless such an order lowers it. All this is at 0 K, for perfectly ordered crystals, without zero-point energy, spin–orbit coupling, a Hubbard U or long-range dispersion forces. VASP gives the energies, forces and stresses, and our own optimiser moves the atoms and the cell, with the stress corrected for the finite cutoff.", "caveats": ["This is β-Na₂S₂, one of its two hexagonal forms."]}, "notes": ["Its formula, as written here, counts as 2 formula units."], "values": {"volume_Å3_per_atom": 21.61, "density_g_per_cm3": 2.12, "formation_energy_eV_per_atom": -1.042, "band_gap_eV": 1.88, "least_direct_gap_eV": 1.88, "magnetic_order": "none"}, "structure": {"cell": {"a": 4.426, "c": 10.191}, "sites": [["Na", "2a", 0, 0, 0], ["Na", "2c", "1/3", "2/3", 0.25], ["S", "4f", "1/3", "2/3", 0.6445]], "relaxed_in": "LAK", "starting_structure": "a calculated one from the Materials Project", "before_relaxation": {"space_group": "P6_3/mmc", "cell": {"a": 4.452, "c": 10.176}, "sites": [["Na", "2a", 0, 0, 0], ["Na", "2c", "1/3", "2/3", 0.25], ["S", "4f", "1/3", "2/3", 0.6442]]}}, "notes_on_the_results": {"notes": ["Relaxed Na₂S₂ (its formula unit is taken as NaS): space group P6_3/mmc, 8 atoms in the primitive cell, 21.61 Å³ per atom, 2.12 g/cm³", "Neighbours: Na1 has 6 S at 2.95 Å [NaS₆ octahedron, angles 83 to 97°]. Na2 has 6 S at 2.77 Å. S has 1 S at 2.15 Å and 6 Na (3 at 2.77 and 3 at 2.95 Å). The shortest Na–Na distance is 3.61 Å.", "Formation energy: −1.042 eV per atom, from bcc Na (space group Im-3m) and orthorhombic S₈ (space group Fddd).", "Magnetism: no moments survive from a start with parallel spins.", "Band gap (LAK): 1.88 eV, direct, at Γ."]}, "run_times": {"this_calculation": ["VASP, LAK single point, 2 runs (8 atoms): 69 s (32 k-points, spin-polarised, light settings) and 1.7 min (147 k-points) on 4 vCPUs (AMD EPYC).", "The learned potential PET-OMat, finite-difference Hessian to precondition DFT's relaxation (8 atoms): 8 s on 4 vCPUs (Intel Xeon).", "VASP, LAK relaxation (8 atoms, 32 k-points, 4 steps): 3.1 min on 4 vCPUs (AMD EPYC).", "VASP, LAK single point with band energies (8 atoms, 75 k-points, bands at 51 k-points): 4.4 min on 4 vCPUs (AMD EPYC).", "Together these used 42 vCPU-minutes."]}}